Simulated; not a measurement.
{"formula": "Ba3Mg3Ag8", "space_group": "Immm", "property": "relaxed structure and formation energy", "method": {"name": "r²SCAN", "program": "dft", "known_error": "On alloys and other crystals with few anions or none in our tests, it missed measured formation enthalpies by 0.05 eV per atom and volumes by 1.5% on average. Its competing phases and elements may have used any of our builds. Put on one zero, their energies agreed within 0.13 meV per atom in nine of ten, but about one magnetic run in fifty ended in another state."}, "notes": ["A learned potential took the relaxation's first steps, and DFT finished it. No distortion of lower symmetry was looked for, except any that an order of spins or orbitals brings, so the crystal may be unstable against one.", "The hull is built from a list of measured and predicted phases of these elements, in the same method. Most of those were relaxed by a learned potential and then loosely by DFT, which in a few left the potential's cell as it was.", "In our tests the cohesive energies of 22 transition metals missed by 0.4 eV per atom on average, and a compound carries its elements' errors in proportion.", "The states at the Fermi level are averaged over about 0.1 eV.", "A label such as Ba1 counts that element's sites, in the structure's order.", "The formation energy is relative to bcc Ba, hcp Mg and fcc Ag.", "Our list of phases has no other structure of this formula, so none was compared."], "values": {"formation_energy_eV_per_atom": -0.202, "energy_above_hull_meV_per_atom": 53, "cohesive_energy_eV_per_atom": 2.65, "band_gap_eV": 0.0, "states_at_fermi_level_per_eV_per_atom": 0.47, "unenhanced_sommerfeld_coefficient_mJ_per_K2_per_mol_of_atoms": 1.11, "density_g_per_cm3": 6.31, "volume_Å3_per_atom": 25.36, "magnetic_order": "none", "dimensions_of_bonding": 3, "is_polar": false, "nearest_neighbours_Å": {"Mg–Ag": 2.82, "Ba–Ag": 3.4}, "neighbours": {"Ba1": "12 Ag (4 at 3.41 and 8 at 3.72 Å), 4 Mg at 3.86 Å and 2 Ba at 4.23 Å", "Ba2": "12 Ag at 3.40 to 3.70 Å, 4 Mg (2 at 3.64 and 2 at 3.90 Å) and 1 Ba at 4.23 Å", "Mg1": "4 Ag at 2.84 Å, 4 Mg at 3.16 Å and 4 Ba at 3.90 Å", "Mg2": "6 Ag (2 at 2.82 and 4 at 3.08 Å), 2 Mg at 3.16 Å and 4 Ba (2 at 3.64 and 2 at 3.86 Å)", "Ag1": "3 Mg (1 at 2.84 and 2 at 3.08 Å), 3 Ag (2 at 2.85 and 1 at 3.09 Å) and 4 Ba (1 at 3.41, 2 at 3.45 and 1 at 3.70 Å)", "Ag2": "1 Mg at 2.82 Å, 4 Ag (2 at 2.85, 1 at 2.95 and 1 at 3.09 Å) and 5 Ba (2 at 3.40, 1 at 3.57 and 2 at 3.72 Å)"}, "lowest_mixture_of_other_formulas": [{"formula": "BaAg2", "space_group": "P6/mmm", "share_of_atoms": 0.589, "formation_energy_eV_per_atom": -0.291, "structure_is_from": "the Materials Project"}, {"formula": "MgAg", "space_group": "Pm-3m", "share_of_atoms": 0.286, "formation_energy_eV_per_atom": -0.211, "structure_is_from": "the Materials Project"}, {"formula": "BaMg4Ag2", "space_group": "P4_2/mnm", "share_of_atoms": 0.125, "formation_energy_eV_per_atom": -0.191, "structure_is_from": "Alexandria"}], "energy_above_that_mixture_meV_per_atom": 53}, "structure": {"cell": {"a": 4.893, "b": 9.975, "c": 14.546}, "sites": [["Ba", "2a", 0, 0, 0], ["Ba", "4i", 0, 0, 0.2908], ["Mg", "2d", 0.5, 0, 0.5], ["Mg", "4h", 0, 0.2007, 0.5], ["Ag", "8l", 0, 0.2861, 0.1285], ["Ag", "8l", 0, 0.3519, 0.3361]], "relaxed_in": "r²SCAN", "before_relaxation": {"source": "a calculated one from the Alexandria database", "space_group": "Immm", "cell": {"a": 4.931, "b": 10.134, "c": 14.577}, "sites": [["Ba", "2a", 0, 0, 0], ["Ba", "4i", 0, 0, 0.2926], ["Mg", "2d", 0.5, 0, 0.5], ["Mg", "4h", 0, 0.2059, 0.5], ["Ag", "8l", 0, 0.2872, 0.1268], ["Ag", "8l", 0, 0.353, 0.3359]]}}, "notes_on_the_results": {"notes": ["The BaAg₂ in the mixture lies 7 meV per atom below a measured form, which is in space group Imma (COD 2009180).", "No lower state came from starting with parallel spins."]}, "run_times": {"relaxation_and_ground_state": ["The learned potential PET-MAD, first guess at the structure, which DFT may not use (14 atoms): 21 s on 4 vCPUs (AMD EPYC).", "r²SCAN single point, 2 runs (14 atoms): 19 s (96 k-points, light settings) and 35 s (45 k-points, spin-polarised) on 4 vCPUs (Intel Xeon).", "r²SCAN single point, 3 runs (14 atoms): from 7 s (96 k-points, spin-polarised, light settings) to 16 s (288 k-points) on 16 vCPUs, summing to 38 s.", "r²SCAN relaxation (14 atoms, 135 k-points, 5 steps): 21 s on 16 vCPUs (Intel Xeon).", "r²SCAN single point with band energies (14 atoms, 135 k-points, bands at 148 k-points): 29 s on 16 vCPUs (AMD EPYC).", "Together these used 28 vCPU-minutes."]}}